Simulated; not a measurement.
{"property": "migration barrier, by several methods", "host": "YOF", "host_structure": "rhombohedral", "defect": "interstitial Li", "charge": 1, "unpaired_electrons": 0, "definition": "The highest point of the lowest path that was found on which the guest can travel without end in at least one direction, counted from the defect's lowest form (a form is a relaxed local minimum), at a fixed charge and spin. As for diffusion in equilibrium, the path needn't pass through that form, though a guest that starts there has to get out of it first. The guest may take a host atom's site while that atom stays beside it (within 3.3 Å for the lowest form, unless the path has a lower one, and about 4.7 Å on the way, or 0.3 Å more in the larger cell). It leaves out the energy to form the defect, and any trapping at others. That path is r²SCAN's, for travel within the (0 0 1) plane. Only this charge was tried. It needn't be the stable one at a given Fermi level.", "in_every_method": "The structures are r²SCAN's, in fixed supercells on the host's r²SCAN lattice, and the other methods' values are at those. A method shares the doubts of those that it builds on. There is no zero-point, thermal or spin–orbit term, and the two functionals have no added dispersion term. The values are for supercells with no spin polarisation, and a state with opposite moments on two parts of the defect can be lower. A charged cell has a uniform background, and no correction, which would nearly cancel in a barrier.", "check_against_measurements": "The only measured barriers of interstitials in oxides were of H, Li and He in TiO₂, SnO₂ and In₂O₃. The methods agreed far better with each other than with those. The search can miss a lower form or path, which no later method would mend, and a measured barrier can include trapping or be along a harder direction.", "methods": [{"method": "r²SCAN", "program": "dft", "how": "Plane-wave PAW DFT, on the host's r²SCAN lattice, with the supercell fixed and all atoms free. Forms were relaxed from many starts and joined by climbing-image elastic bands, in r²SCAN at 420 eV, in 96 sites with one mean-value k-point. The search then went on from its low forms and hops in 288 sites with the Γ point. In all it took 55 relaxations and 30 bands in r²SCAN. r²SCAN's barrier is from single points on the deciding structures, at 520 eV with one mean-value k-point. Those runs were made earlier, and aren't among the times below.", "known_error": "It missed 5 measured barriers in oxides by 0.42 eV on average (at worst 1.16 too low).", "doubts": ["Some of these results are doubtful; see the notes after them."], "barrier_eV": 1.99, "notes_on_the_results": {"doubts": ["The lowest form's or the saddle's largest moves, in the smaller cell and then in HSE06, add up to over 0.8 Å, so HSE06's value is less sure. That was in the earlier runs, in which HSE06 also relaxed the structures."]}}, {"method": "HSE06", "program": "dft", "how": "r²SCAN's value, plus the change from r²SCAN to HSE06 in self-consistent single points, in 96 sites at 520 eV with one mean-value k-point.", "known_error": "It missed 5 measured barriers in oxides by 0.44 eV on average (at worst 1.17 too low).", "barrier_eV": 1.92}, {"method": "RPA+ on r²SCAN's orbitals", "program": "dft", "how": "r²SCAN's value, plus the change from r²SCAN to exact exchange with random-phase correlation and a local short-range correction, evaluated once on r²SCAN's orbitals. That is for the whole cell of 96 sites at 500 eV, without the cores' correlation, at the one k-point (½, ½, 0).", "known_error": "It missed 5 measured barriers in oxides by 0.47 eV on average (at worst 1.16 too low). Another k-point moved its change by up to 0.24 eV in a test with a small gap, and by 0.03 or less in four others.", "barrier_eV": 2.01, "each_run_with_its_scf": ["24.1 minutes on 32 vCPUs, with 23 GiB", "28.6 minutes on 32 vCPUs, with 23 GiB"]}, {"method": "RPA+ on HSE06's orbitals", "program": "dft", "how": "HSE06's value, plus the change from HSE06 to exact exchange with random-phase correlation and a local short-range correction, evaluated once on HSE06's orbitals. That is for the whole cell of 96 sites at 500 eV, without the cores' correlation, at the one k-point (½, ½, 0).", "known_error": "It missed 5 measured barriers in oxides by 0.47 eV on average (at worst 1.16 too low). Other k-points moved its change by up to 0.05 eV in five hops in Si and Ge.", "barrier_eV": 2.0, "each_run_with_its_scf": ["30.4 minutes on 32 vCPUs, with 29 GiB", "30.6 minutes on 32 vCPUs, with 29 GiB"]}, {"method": "CCSD(T) embedded in RPA+", "program": "dft", "how": "The value in RPA+ on HSE06's orbitals, plus the change when coupled cluster with singles, doubles and perturbative triples replaces it for a region around the defect, in the same cell and at the same k-point. It keeps about 8 to 11 virtual natural orbitals for each occupied one, with an MP2 correction for more. The rest of the crystal stays in RPA+.", "known_error": "It missed 5 measured barriers in oxides by 0.46 eV on average (at worst 1.13 too low). A larger region or more virtual orbitals moved it by up to 0.03 eV in five simple closed-shell hops.", "why_null": "It wasn't run, since a region of whole shells, with all the nearest neighbours of the atoms that change, would have over about 48 occupied orbitals, the limit that was set for these machines' memory.", "barrier_eV": null}], "structures": {"about": "r²SCAN's places in the smaller cell, in Å, of the atoms near the change, at the minimum and then at the saddle, where like atoms are paired by nearness. The saddle needn't lie beside the minimum, so the arrows needn't show a single hop, and an atom's periodic image may be nearer to the guest than the place that is shown.", "unit_cell_ang": [[3.796, 0.0, 0.0], [-1.898, 3.288, 0.0], [0.0, 0.0, 18.905]], "supercell_ang": [[-7.593, -4.384, -6.302], [0.0, 8.767, -6.302], [7.593, -4.384, -6.302]], "atoms": ["Li 0.00 0.00 0.00 → -1.64 -0.46 0.86", "F -1.85 -1.07 0.64 → -1.90 -1.99 0.36", "F -1.85 1.06 -0.66 → -1.89 0.74 -0.41", "O 0.00 0.00 2.17 → -0.28 -0.08 2.10", "O 0.00 -0.01 -2.19 → -0.04 -0.03 -2.33", "F 0.00 2.13 0.64 → -0.09 2.29 0.72", "F 1.84 -1.07 0.64 → 1.85 -1.12 0.75", "F 1.85 1.07 -0.66 → 1.81 1.06 -0.67", "F 0.00 -2.15 -0.67 → 0.17 -2.26 -0.80", "Y -1.96 1.13 1.78 → -1.93 1.51 1.90", "O -3.80 -0.01 2.29 → -3.52 -0.05 2.12", "Y -3.80 -2.20 1.73 → -3.80 -2.29 1.74", "Y -1.96 -1.14 -1.79 → -1.91 -1.18 -1.87", "F -3.79 -2.20 -0.69 → -3.97 -2.26 -0.83", "Y 0.00 -2.27 1.77 → 0.05 -2.36 1.76", "O -1.91 -3.30 2.29 → -1.88 -3.41 2.41", "Y 1.96 1.13 1.77 → 1.85 1.07 1.68", "Y 0.00 2.26 -1.79 → 0.02 2.16 -1.74", "Y 1.96 -1.14 -1.79 → 1.91 -1.12 -1.77", "O -1.90 -3.31 -2.31 → -1.89 -3.34 -2.35", "F -3.79 -4.39 0.67 → -3.77 -4.39 0.67", "F 0.00 -4.39 0.68 → 0.00 -4.41 0.68"]}, "run_times": ["r²SCAN single point, in the DFT code, 2 runs (97 atoms): 10 to 12 s each on 16 vCPUs (AMD EPYC).", "HSE06 single point, in the DFT code, 2 runs (97 atoms): 54 to 56 s each on 16 vCPUs (AMD EPYC).", "RPA+ single point on r²SCAN's orbitals, in the DFT code, 2 runs (97 atoms): 1,444 to 1,714 s each on 32 vCPUs (AMD EPYC).", "RPA+ single point on HSE06's orbitals, in the DFT code, 2 runs (97 atoms): 1,826 to 1,834 s each on 32 vCPUs (AMD EPYC)."]}